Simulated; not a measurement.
{"formula": "PdTeS", "space_group": "C2/m", "property": "relaxed structure and formation energy", "method": {"name": "r²SCAN", "program": "dft", "known_error": "On compounds other than oxides and halides in our tests, it missed measured formation enthalpies by 0.06 eV per atom and volumes by 1.6% on average. Its competing phases and elements may have used any of our builds. Put on one zero, their energies agreed within 0.13 meV per atom in nine of ten, but about one magnetic run in fifty ended in another state."}, "notes": ["A learned potential took the relaxation's first steps, and DFT finished it. No distortion of lower symmetry was looked for, except any that an order of spins or orbitals brings, so the crystal may be unstable against one.", "The values with spin–orbit coupling rest on a further run, with no atom moved. All the others leave it out.", "The hull is built from a list of measured and predicted phases of these elements, in the same method. Most of those were relaxed by a learned potential and then loosely by DFT, which in a few left the potential's cell as it was.", "In our tests the cohesive energies of 22 transition metals missed by 0.4 eV per atom on average, and a compound carries its elements' errors in proportion.", "The states at the Fermi level are averaged over about 0.1 eV.", "Our list of phases has no other structure of this formula, so none was compared."], "structure": {"cell": {"a": 13.05, "b": 3.735, "c": 5.673, "beta": 101.54}, "sites": [["Pd", "4i", 0.1634, 0, 0.2096], ["Te", "4i", 0.1901, 0, 0.7234], ["S", "4i", 0.459, 0, 0.8243]], "relaxed_in": "r²SCAN", "before_relaxation": {"source": "a calculated one from the Alexandria database", "space_group": "C2/m", "cell": {"a": 12.979, "b": 3.781, "c": 5.615, "beta": 99.19}, "sites": [["Pd", "4i", 0.1588, 0, 0.2145], ["Te", "4i", 0.1937, 0, 0.728], ["S", "4i", 0.4642, 0, 0.8212]]}}, "values": {"formation_energy_eV_per_atom": -0.301, "energy_above_hull_meV_per_atom": 38, "cohesive_energy_eV_per_atom": 3.41, "band_gap_eV": 0.0, "states_at_fermi_level_per_eV_per_atom": 0.32, "unenhanced_sommerfeld_coefficient_mJ_per_K2_per_mol_of_atoms": 0.75, "density_g_per_cm3": 6.52, "volume_Å3_per_atom": 22.57, "magnetic_order": "none", "formation_energy_with_spin_orbit_eV_per_atom": -0.297, "band_gap_with_spin_orbit_eV": 0.0, "states_at_fermi_level_with_spin_orbit_per_eV_per_atom": 0.32, "dimensions_of_bonding": 3, "is_polar": false, "nearest_neighbours_Å": {"S–S": 2.07, "Pd–S": 2.44, "Pd–Te": 2.64}, "neighbours": {"Pd": "2 S at 2.44 Å and 4 Te (2 at 2.64, 1 at 2.85 and 1 at 2.87 Å) [PdS₂Te₄ octahedron, angles 85 to 100°]", "Te": "4 Pd (2 at 2.64, 1 at 2.85 and 1 at 2.87 Å)", "S": "1 S at 2.07 Å and 2 Pd at 2.44 Å"}, "shortest_distances_of_other_pairs_Å": {"Pd–Pd": 3.73}, "lowest_mixture_of_other_formulas": [{"formula": "PdS2", "space_group": "Pbca", "share_of_atoms": 0.5, "formation_energy_eV_per_atom": -0.344, "structure_is_from": "the Materials Project"}, {"formula": "PdTe2", "space_group": "P-3m1", "share_of_atoms": 0.5, "formation_energy_eV_per_atom": -0.334, "structure_is_from": "the Materials Project"}], "energy_above_that_mixture_meV_per_atom": 38}, "notes_on_the_results": {"notes": ["Through its 4 Te and 2 S, Pd shares edges with 6 Pd, and corners with 2 Pd (Pd–Te–Pd 166°).", "The formation energy is relative to fcc Pd (ferromagnetic in r²SCAN, unlike the real metal; the moments lower that metal by about 10 meV per Pd atom), trigonal Te and orthorhombic S₈.", "No lower state came from starting with parallel spins."]}, "run_times": {"relaxation_and_ground_state": ["The learned potential PET-MAD, first guess at the structure, which DFT may not use (6 atoms): 14 s on 4 vCPUs (AMD EPYC).", "r²SCAN single point, 5 runs (6 atoms): from 9 s (240 k-points, light settings) to 23 s (756 k-points) on 4 vCPUs (AMD EPYC), summing to 74 s.", "r²SCAN relaxation (6 atoms, 288 k-points, 7 steps): 10 s on 16 vCPUs (AMD EPYC).", "r²SCAN single point with band energies (6 atoms, 360 k-points, bands at 432 k-points): 11 s on 16 vCPUs (AMD EPYC).", "r²SCAN single point with density of states (6 atoms, 144 k-points, 1,152-point k-mesh for the density of states): 8 s on 16 vCPUs (AMD EPYC).", "r²SCAN+SOC single point with density of states (6 atoms, 144 k-points, 1,152-point k-mesh for the density of states): 17 s on 16 vCPUs (AMD EPYC).", "Together these used 18 vCPU-minutes."]}}